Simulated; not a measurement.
{"formula": "K4Y3PaTe8", "space_group": "R-3m", "property": "magnetic ground state among collinear orders", "method": {"name": "r²SCAN+rVV10", "program": "dft", "known_error": "On compounds of Ce, Yb and the actinides in our tests, it told rightly whether a magnet has a net moment or is an antiferromagnet in 29 of 41, and gave moments to 30 of 43 that have no magnetic order. Its competing phases and elements may have used any of our builds. Put on one zero, their energies agreed within 0.13 meV per atom in nine of ten, but about one magnetic run in fifty ended in another state."}, "notes": ["The moments are spins alone, and a site's is that within a sphere whose radius is about 0.4 of its atom's shortest bond.", "The values with spin–orbit coupling rest on a further run, with no atom moved and the spins started along c. All the others leave it out.", "Few compounds of Pa have been made, so a missing competing phase is likelier than usual.", "A partly filled 5f shell has several states in r²SCAN, and a calculation can end in one that is up to 0.1 eV per atom above the lowest, with another gap and another ranking of the magnetic orders. In our tests, r²SCAN's volumes for metals with moments on uranium, plutonium or americium ran from 6% too small to 15% too large.", "r²SCAN+rVV10 can give a metal moments that are too large, or that the real one lacks, and can choose the wrong order."], "caution": "Some of these results are doubtful; see the notes after them.", "values": {"magnetic_order": "antiferromagnetic", "kind_of_order_is_decided_in_this_method": false, "net_moment_μB_per_formula_unit": 0.0, "site_moments_μB": {"Y": [0.06, -0.06, 0.0], "Pa": [1.44, -1.44]}, "with_spin_orbit": {"sizes_of_spin_moments_μB": {"Pa": 1.3}}, "without_it_on_the_same_k_points": {"sizes_of_spin_moments_μB": {"Pa": 1.47}}, "list_of_orders": [{"order": "the ground state's order (spins opposed in all of the Pa–Pa pairs at 8.93 Å, half at 8.96 Å and half at 9.63 Å)", "energy_meV_per_magnetic_atom": -30}, {"order": "parallel spins", "energy_meV_per_magnetic_atom": 0}, {"order": "spins opposed in none of the Pa–Pa pairs at 8.93 Å, none at 8.96 Å and all at 9.63 Å", "energy_meV_per_magnetic_atom": 5.1}, {"order": "spins opposed in none of the Pa–Pa pairs at 8.93 Å, all at 8.96 Å and all at 9.63 Å", "energy_meV_per_magnetic_atom": 12.5}]}, "structure": {"cell": {"a": 8.956, "c": 24.349}, "sites": [["K", "3a", 0, 0, 0], ["K", "9e", 0.5, 0, 0], ["Y", "9d", 0.5, 0, 0.5], ["Pa", "3b", 0, 0, 0.5], ["Te", "6c", 0, 0, 0.2373], ["Te", "18h", 0.1647, 0.8353, 0.0951]], "relaxed_in": "r²SCAN+rVV10", "starting_structure": "a calculated one from the Alexandria database"}, "ground_state": {"method": "r²SCAN+rVV10", "program": "dft", "energy_above_hull_meV_per_atom": 16}, "notes_on_the_results": {"notes": ["By their coarse meshes of k-points, the list's energies can be several meV off.", "The moments on protactinium are the spins alone, without the orbital moment, which opposes the spin and is usually as large or larger. The real moments on protactinium, and their order, may be quite different, and in many such metals they vanish.", "The magnetic order is undecided, since the states that were compared may fill their orbitals differently. The values are for the one that ends lowest. Spins are opposed in 2/3 of the Pa–Pa pairs at 8.96 Å and in 2/3 at 9.62 Å. The spins form alternating (012) layers, 6.5 Å apart. With its spins parallel, the net moment is 1.97 μB per formula unit, which counts the spin outside the spheres too.", "This is the lowest state found from 12 collinear starts. The list's distances and energies, per Pa, are from rougher runs with fewer k-points, on one structure close to the final one. With the two compared states relaxed and with the full k-points, this state lies 32 meV per Pa below parallel spins. The list leaves out further states, from +13.2 up.", "Parallel spins weren't found with it split alike, so the difference between the two isn't a coupling of spins alone.", "The ground state's Fermi level lies about 0.4 eV above a gap of about 1.4 eV, with 4 electrons between them for every 32 atoms. DFT can miss strong correlation in the 5f bands of protactinium, so the real states at the Fermi level may be quite different."]}}